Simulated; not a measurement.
{"formula": "C7H14ClNS2Sn", "space_group": "P-1", "property": "Mössbauer parameters", "of": {"nucleus": "119Sn"}, "method": {"name": "r²SCAN+rVV10", "program": "dft", "known_error": "In our tests its isomer shifts missed 27 measured ones by 0.12 mm/s on average, and its splittings were typically a quarter off, and too large for tin(II)."}, "notes": ["The parameters are for atoms at rest. Velocities are for the γ ray of 23.87 keV. The splitting has the sign of eQVzz, for the excited level's tabulated quadrupole moment Q of −132 mb (Stone, IAEA, INDC(NDS)-0833, 2021).", "The isomer shift is against CaSnO₃ or SnO₂, from the density at the nucleus by a straight line that is fitted to the measured shifts of 27 sites. How well it ranks similar crystals hasn't been tested.", "Spin–orbit coupling is left out, which can move the gradients at and beside Sn. In our tests it moved some heavy elements' by next to nothing, and Bi's in Bi₂Se₃ by over half.", "The remaining notes are on the crystal's structure and ground state.", "In a crystal of molecules, the gap in r²SCAN+rVV10 was typically 35 to 45% narrower than by G₀W₀ in our tests."], "structure": {"cell": {"a": 6.241, "b": 9.772, "c": 10.087, "alpha": 83.88, "beta": 72.59, "gamma": 75.22}, "sites": [["N", "2i", 0.2517, 0.144, 0.1234], ["H", "2i", 0.0245, 0.9045, 0.9253], ["H", "2i", 0.1076, 0.0314, 0.6659], ["H", "2i", 0.0369, 0.5303, 0.8589], ["H", "2i", 0.077, 0.1231, 0.4616], ["H", "2i", 0.0873, 0.7466, 0.3138], ["H", "2i", 0.1788, 0.8458, 0.6835], ["H", "2i", 0.1266, 0.6179, 0.4504], ["H", "2i", 0.1845, 0.9458, 0.1099], ["H", "2i", 0.1417, 0.6023, 0.6869], ["H", "2i", 0.1358, 0.5643, 0.2845], ["H", "2i", 0.2305, 0.2774, 0.2791], ["H", "2i", 0.2401, 0.6387, 0.826], ["H", "2i", 0.2603, 0.9698, 0.3753], ["H", "2i", 0.4746, 0.1338, 0.247], ["Sn", "2i", 0.4611, 0.3784, 0.7341], ["C", "2i", 0.0357, 0.9394, 0.7044], ["C", "2i", 0.089, 0.0537, 0.1408], ["C", "2i", 0.1499, 0.0737, 0.3611], ["C", "2i", 0.1838, 0.5611, 0.7828], ["C", "2i", 0.1763, 0.6404, 0.339], ["C", "2i", 0.29, 0.165, 0.2561], ["C", "2i", 0.3393, 0.2099, 0.0064], ["S", "2i", 0.2947, 0.1736, 0.8528], ["S", "2i", 0.4946, 0.332, 0.0018], ["Cl", "2i", 0.4195, 0.3114, 0.5131]], "relaxed_in": "r²SCAN+rVV10", "starting_structure": "a measured one from the Crystallography Open Database"}, "values": {"sites": {"Sn": {"isomer_shift_mm_per_s": 1.43, "quadrupole_splitting_mm_per_s": 3.25, "Vzz_1e21_V_per_m2": -38.2, "asymmetry": 0.4, "Vzz_axis": "at 24° to its shortest bond (to C)"}}}, "ground_state": {"method": "r²SCAN+rVV10", "program": "dft", "energy_above_hull_meV_per_atom": 161, "magnetic_order": "none"}, "notes_on_the_results": {"notes": ["By Löwdin's projections, Sn's valence shell holds 1.12 s and 1.76 p electrons, of which the p orbital along the axis of Vzz holds 0.69 electrons, and the two across it 0.54 each on average. These counts move charge from anions to cations, so they compare only between sites with like neighbours, and to about 0.03 electron. In our tests an imbalance of under 0.2 electron followed the gradient poorly. In a few test crystals an s electron was worth about +3.6 mm/s of shift, and a p electron −0.4.", "The remaining notes are on the crystal's structure and ground state.", "Its volume ends 8% smaller than in the measured structure from which it began. The calculation leaves out thermal and zero-point expansion."]}, "run_times": {"this_property": ["r²SCAN+rVV10 single point with electric field gradients (52 atoms, 84 k-points): 24 s on 16 vCPUs (AMD EPYC).", "r²SCAN+rVV10 single point (52 atoms, 84 k-points): 39 s on 16 vCPUs (AMD EPYC).", "Together these used 17 vCPU-minutes."]}}